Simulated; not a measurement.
{"property": "adsorption energy", "adsorbate": "Zr(NEtMe)4", "adsorbate_name": "tetrakis(ethylmethylamido)zirconium", "adsorbate_formula": "C12H32N4Zr", "surface": "α-quartz SiO₂(0001) with 9.7 geminal silanols per nm²", "series": ["Adsorption of compounds of Zr on α-quartz SiO₂(0001) with 9.7 geminal silanols per nm², changing the ligands", "Adsorption of Zr(NEtMe)4 on hydroxylated SiO₂, changing its form and face"], "definition": "The energy of the slab with one adsorbate, less those of the relaxed clean slab and the free adsorbate, so that a negative one means binding. It has no zero-point, thermal or spin–orbit term.", "method": "Plane-wave PAW DFT, with a dipole correction and Gaussian smearing of 0.01 eV, extrapolated to none. r²SCAN+rVV10 relaxed the slabs at a cutoff of 570 eV with the Γ point. rev-vdW-DF2, RPBE-D3, HSE06-D3 and ωB97M-V are self-consistent single points on those structures, at 510 eV (570 for ωB97M-V). D3 is the dftd3 library's, with zero damping for RPBE and Becke–Johnson damping for HSE06. The free adsorbate is in a box, at Γ, relaxed from a conformer that the learned potential OrbMol chose. The DFT code's cutoffs are the middle of a smooth edge, and its single points have its search for lower electronic states. The slab's runs have no spin, and that with the adsorbate was tested for a magnetic state.", "slab": "The slab was cut from the bulk crystal, with five planes of Si. Its lowest layers are held at the bulk's places, and their cut bonds are capped with OH. Its top was annealed with the learned potential PET-MAD-S 1.6, and r²SCAN+rVV10 then chose among several forms. Its cell has 35 Si, 84 O and 28 H, and one adsorbate on one side, which is 0.70 per nm².", "search": "The learned potential PET-MAD with D3 and another learned potential proposed poses from 240 starts and 48 further moves. DFT took a few steps in 13 trials, and went on to relax 10. The search was for the whole molecule, and didn't look for its reactions, whose products may lie much lower. Starts were put in contact, so a barrier may lie between the gas and a structure here.", "known_errors": "Against 14 measured energies of small molecules on hydroxylated silica, r²SCAN+rVV10 failed our check. It missed them by 0.51 eV on average (95% of their mean), mostly binding too strongly, and changes between like cases by 0.30 eV (326%). The other methods' errors in the energies were 83% in rev-vdW-DF2, 78% in RPBE-D3, 101% in HSE06-D3 and 93% in ωB97M-V. All but one of those cases set a powder against the best site of a small patch of glass, which has deep hollows and strained Si. They leave out additions across a Si–O bond, by a rule made after the first results. On quartz, the one crystal, r²SCAN+rVV10's error was 5%. None of those adsorbates had Zr. In 76 adsorptions of molecules on silicon and, less often, its oxide and nitride, mostly weak ones, the mean differences from our values corrected to CCSD(T) were 8% (0.05 eV) for r²SCAN+rVV10, 10% for rev-vdW-DF2, 12% for ωB97M-V, 15% for RPBE-D3 and 17% for HSE06-D3. In 70 random cases, two searches that were at least as thorough as this one differed by over 0.05 eV in five (by up to 1.2 eV, or about 50%), and in a sixth only one of them found a minimum with the molecule whole. So a lower structure is missed in a few per cent or more. In 25 cases, 1.3 to 2 times the area moved the energy by 0.02 eV on average (1%), and 0.19 at most. In 27 cases on nine crystalline faces, a slab half as thick again moved it by 0.01 eV on average (1%) and 0.08 at most, but on rutile TiO₂(110) the thickness moved it by up to 0.3 eV (12%).", "adsorption_energy_eV": {"r²SCAN+rVV10": -0.84, "rev-vdW-DF2": -0.66, "RPBE-D3": -0.75, "HSE06-D3": -0.84, "ωB97M-V": -0.9}, "agreement": "The 5 functionals agree on the sign. They span 0.24 eV, or 29% of r²SCAN+rVV10's value.", "lower_product_from_another_start": {"about": "So in r²SCAN+rVV10 the whole adsorbate is at best metastable. The barrier to this wasn't calculated and may be high, and other products may lie lower.", "binding": "It has become C12H33N4Zr (with H from the slab, bonded to the surface's O). Within the adsorbate 1 C–H bond opened and 1 N–H bond formed. Within the slab 2 O–H bonds opened and 1 O–H bond formed.", "energy_from_the_same_zero_eV": {"r²SCAN+rVV10": -2.11, "rev-vdW-DF2": -1.8, "RPBE-D3": -1.83, "HSE06-D3": -1.98, "ωB97M-V": -2.2}}, "log10_of_the_desorption_rate_per_s": {"about": "Only an estimate, which takes the binding energy for the barrier. Its prefactor of 1e16 per second is assumed, and could be off by two or three powers of ten. Each 0.1 eV of error in the energy is about another, and r²SCAN+rVV10 mostly binds too strongly, so the true rate is probably higher, and may lie outside the range. A reaction may come first.", "150 °C": {"r²SCAN+rVV10": 6, "range_over_the_functionals": [5, 8]}, "300 °C": {"r²SCAN+rVV10": 9, "range_over_the_functionals": [8, 10]}}, "in_r²SCAN+rVV10": {"geometry": {"about": "A bond here is a distance within 0.4 Å of the sum of two covalent radii, or 0.3 Å with H.", "binding": "No atom of it is within bonding distance of the surface, and it has no ordinary hydrogen bond.", "pair_that_comes_nearest_to_a_bond_ang": {"adsorbate Zr to surface O": 3.48}, "height_of_its_lowest_C_over_the_outermost_O_ang": 2.23, "its_most_changed_bonds_free_and_adsorbed_ang": {"Zr–N": [[2.076, 2.053], [2.054, 2.068], [2.063, 2.07], [2.072, 2.068]], "C–H": [[1.091, 1.101], [1.104, 1.095], [1.101, 1.094], [1.097, 1.092]]}, "largest_move_in_the_slab_but_for_H_ang": {"O": 0.05}, "shortest_distance_to_its_periodic_images_ang": 4.41}, "parts_of_the_energy_eV": {"straining_the_slab": 0.01, "straining_the_adsorbate": 0.09, "between_its_periodic_images_without_the_slab": -0.02, "joining_the_two_in_those_shapes": -0.92}, "rVV10's_term_within_the_whole_eV": -0.66, "bader_charges_e": {"net_on_the_adsorbate's_atoms": 0.03}, "dipole_of_the_free_adsorbate_debye": 0.41, "shift_of_the_vacuum_level_on_adsorption_eV": -0.03, "structure": {"about": "In Å, from the slab's nearest atom, with z along the outward normal.", "cell_ang": [[12.878, 0.0, 0.0], [-6.439, 11.153, 0.0], [0.0, 0.0, 33.0]], "adsorbate": ["Zr 0.85 0.18 3.46", "C 0.47 -3.59 4.77", "C 1.36 -2.87 3.76", "N 0.67 -1.83 3.00", "C -0.26 -2.36 2.03", "H 0.07 -2.87 5.49", "H -0.36 -4.10 4.30", "H 1.05 -4.34 5.32", "H 1.80 -3.61 3.06", "H 2.20 -2.42 4.29", "H -0.78 -1.55 1.52", "H 0.24 -2.97 1.27", "H -1.04 -2.99 2.48", "C 2.58 -0.62 7.15", "C 2.07 0.57 6.34", "N 0.90 0.28 5.52", "C -0.31 0.11 6.30", "H 2.85 -1.45 6.49", "H 1.82 -0.99 7.85", "H 3.46 -0.35 7.73", "H 1.83 1.40 7.03", "H 2.87 0.92 5.69", "H -0.26 -0.75 6.99", "H -1.17 -0.06 5.64", "H -0.53 1.00 6.90", "C 4.16 -0.83 2.75", "C 3.90 0.62 2.40", "N 2.62 1.06 2.91", "C 2.53 2.49 3.13", "H 3.40 -1.48 2.30", "H 4.13 -0.97 3.83", "H 5.14 -1.15 2.39", "H 4.70 1.25 2.83", "H 3.96 0.77 1.31", "H 1.57 2.75 3.61", "H 2.58 3.08 2.20", "H 3.32 2.85 3.81", "C -1.58 3.53 2.92", "C -0.93 2.43 2.09", "N -0.84 1.14 2.74", "C -2.12 0.55 3.05", "H -1.53 4.49 2.40", "H -1.08 3.63 3.88", "H -2.64 3.32 3.10", "H 0.09 2.75 1.82", "H -1.48 2.34 1.14", "H -2.76 0.47 2.16", "H -2.69 1.11 3.81", "H -1.99 -0.47 3.44"], "nearest_atoms_of_the_slab": ["H 0.00 0.00 0.00", "H 0.91 -4.83 -0.06", "H 2.19 -2.84 -0.14", "H -2.45 -1.27 -0.20", "H 1.30 1.93 -0.15", "H 5.89 0.34 -0.19", "H 3.66 3.14 -0.07", "O 5.55 -1.41 -0.10", "H -0.93 4.73 -0.06", "O -2.04 -0.40 -0.38", "H 4.60 -1.61 -0.07", "H -3.33 3.52 -0.18", "O -3.70 1.76 -0.10", "O 1.87 -4.63 -0.05", "O 1.70 2.79 -0.37", "O -1.50 1.76 -1.57", "O 2.61 -1.98 -0.36", "O 0.03 4.93 -0.06", "O 0.96 0.18 -0.02", "O 6.30 1.21 -0.37", "O -2.91 4.38 -0.38", "O -2.76 -3.03 -0.07", "O -0.58 -3.02 -1.56", "Si -2.76 0.86 -1.10", "O 4.62 3.35 -0.06", "O -1.09 -5.18 -0.36", "O 3.10 0.17 -1.55", "H -4.65 1.56 -0.12"]}}, "orbital_levels_from_the_vacuum_eV": {"about": "A thin slab's edges differ from a thick crystal's, and may be those of either face. An empty level within 1.2 eV of the vacuum is left out.", "r²SCAN+rVV10": {"clean_slab_over_the_whole_zone": {"highest_filled": -8.37, "lowest_empty": -1.91}, "free_adsorbate": {"highest_filled": -4.65}, "with_the_adsorbate_on_the_mesh": {"highest_filled": -4.6, "lowest_empty": -1.87, "shares_of_those_on_the_adsorbate": [1.0, 0.03]}}, "HSE06": {"clean_slab_over_the_whole_zone": {"highest_filled": -9.29, "lowest_empty": -1.64}, "free_adsorbate": {"highest_filled": -5.28}, "with_the_adsorbate_on_the_mesh": {"highest_filled": -5.21, "lowest_empty": -1.62, "shares_of_those_on_the_adsorbate": [1.0, 0.03]}}}, "runs_below": "They are those on the slab with its adsorbate, and any that ran out of memory. The references' had like inputs, and are left out with their warnings. The first steps were stopped after six on purpose, which the DFT code can call a failure.", "run_times": ["relaxations with a learned potential, and not DFT (196 atoms): 80 s on one shared H100.", "search for poses with the learned potential PET-MAD-S 1.6.0 and D3 (196 atoms): 3,402 s on 16 vCPUs (AMD EPYC).", "r²SCAN+rVV10 first steps from several poses in the DFT code, 4 runs (196 atoms): 294 to 577 s each on 8 vCPUs (AMD EPYC, Intel Xeon).", "r²SCAN+rVV10 relaxation, 10 runs (196 atoms): 68 to 623 s each on 8 vCPUs (AMD EPYC).", "run in the DFT code that needed more memory, 3 runs: 174 to 214 s each on 8 vCPUs (AMD EPYC).", "r²SCAN+rVV10 single point, 3 runs (196 atoms): 131 to 206 s each on 16 vCPUs (AMD EPYC).", "rev-vdW-DF2 and RPBE single points, 2 runs (196 atoms): 64 to 70 s each on 8 vCPUs (AMD EPYC).", "HSE06 single point, 2 runs (196 atoms): 20 to 28 s each on one H200.", "ωB97M-V single point, 2 runs (196 atoms): 26 to 27 s each on one H200."]}